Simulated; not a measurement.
{"formula": "MoMn3N", "space_group": "Pm-3m", "property": "plasma frequency and Fermi velocity", "method": {"name": "r²SCAN", "program": "The DFT code and BoltzTraP2 26.3.1", "known_error": "In our tests on 28 metals, its plasma frequencies missed the measured ones by 13% in the median and were mostly too high, most of all in the magnets Fe and FeSn, at 1.7 and 2.6 times the measured."}, "notes": ["BoltzTraP2 interpolated the bands from 168 irreducible k-points. The sums over the Fermi surface are at 300 K, without spin–orbit coupling, averaged over magnetic domains. The plasma frequency is Drude's, unscreened. All electrons are taken to have one mean free path λ, which isn't calculated. Correlations that make electrons heavier are left out.", "These are the figures of the magnetic order that is given, and can change much with that order.", "The remaining notes are on the crystal's structure and ground state.", "r²SCAN can give a metal moments that are too large, or that the real one lacks, and can choose the wrong order."], "caution": "The crystal's structure or ground state is in some doubt; see the notes after the results.", "structure": {"cell": {"a": 3.924}, "sites": [["Mo", "1a", 0, 0, 0], ["Mn", "3c", 0, 0.5, 0.5], ["N", "1b", 0.5, 0.5, 0.5]], "relaxed_in": "r²SCAN", "starting_structure": "a calculated one from the Alexandria database"}, "values": {"plasma_frequency_eV": 2.88, "rms_fermi_velocity_1e5_m_per_s": 2.82, "resistivity_times_mean_free_path_1e-16_ohm_m2": 17.8}, "ground_state": {"method": "r²SCAN", "program": "dft", "energy_above_hull_meV_per_atom": 196, "magnetic_order": "antiferromagnetic", "kind_of_order_is_decided_in_this_method": false}, "notes_on_the_results": {"notes": ["On their own k-mesh, these sums have 0.48 states per eV and atom at the Fermi level.", "The remaining notes are on the crystal's structure and ground state.", "The magnetic order is undecided, since the lowest states are too close to rank with confidence.", "In its magnetic order, a distortion strains the crystal by up to 1.0% and shifts atoms by up to 0.02 Å, which is averaged out in the structure that is given."]}, "run_times": {"this_property": ["r²SCAN single point with band energies, 3 runs (10 atoms, 810 k-points, spin-polarised): from 14 s (bands at 72 k-points) to 98 s (bands at 320 k-points) on 16 vCPUs (Intel Xeon), summing to 2.5 min.", "BoltzTraP2, band interpolation and Boltzmann transport, 2 runs (10 atoms, 16 bands): 6 s (72 irreducible k-points) and 7 s (168 irreducible k-points) on 4 vCPUs (AMD EPYC).", "Together these used 42 vCPU-minutes."]}}